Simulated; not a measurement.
{"formula": "Ti5Sn3O", "space_group": "P6_3/mcm", "property": "Mössbauer parameters", "of": {"nucleus": "119Sn"}, "method": {"name": "r²SCAN", "program": "dft", "known_error": "In our tests its isomer shifts missed 27 measured ones by 0.12 mm/s on average, and its splittings were typically a quarter off, and too large for tin(II)."}, "notes": ["The parameters are for atoms at rest. Velocities are for the γ ray of 23.87 keV. The splitting has the sign of eQVzz, for the excited level's tabulated quadrupole moment Q of −132 mb (Stone, IAEA, INDC(NDS)-0833, 2021).", "The isomer shift is against CaSnO₃ or SnO₂, from the density at the nucleus by a straight line that is fitted to the measured shifts of 27 sites. How well it ranks similar crystals hasn't been tested.", "Spin–orbit coupling is left out, which can move the gradients at and beside Sn. In our tests it moved some heavy elements' by next to nothing, and Bi's in Bi₂Se₃ by over half."], "values": {"sites": {"Sn": {"isomer_shift_mm_per_s": 1.69, "quadrupole_splitting_mm_per_s": 1.44, "Vzz_1e21_V_per_m2": -15.8, "asymmetry": 0.77, "Vzz_axis": "at right angles to c"}}}, "structure": {"cell": {"a": 8.007, "c": 5.391}, "sites": [["Ti", "4d", "1/3", "2/3", 0], ["Ti", "6g", 0.2205, 0, 0.25], ["Sn", "6g", 0.5962, 0, 0.25], ["O", "2b", 0, 0, 0]], "relaxed_in": "r²SCAN", "starting_structure": "a calculated one from the Alexandria database"}, "ground_state": {"method": "r²SCAN", "program": "dft", "energy_above_hull_meV_per_atom": 13, "magnetic_order": "none"}, "notes_on_the_results": {"notes": ["By Löwdin's projections, Sn's valence shell holds 1.36 s and 3.25 p electrons, of which the p orbital along the axis of Vzz holds 1.18 electrons, and the two across it 1.04 each on average. These counts move charge from anions to cations, so they compare only between sites with like neighbours, and to about 0.03 electron. In our tests an imbalance of under 0.2 electron followed the gradient poorly. In a few test crystals an s electron was worth about +3.6 mm/s of shift, and a p electron −0.4."]}, "run_times": {"this_property": ["r²SCAN single point with electric field gradients (18 atoms, 768 k-points): 12 s on 16 vCPUs (AMD EPYC).", "r²SCAN single point with electric field gradients (18 atoms, 324 k-points): 31 s on 4 vCPUs (AMD EPYC).", "r²SCAN single point (18 atoms, 324 k-points): 44 s on 4 vCPUs (AMD EPYC).", "Together these used 8.2 vCPU-minutes."]}}